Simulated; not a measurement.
{"material": "amorphous Lu₀.₆Ga₀.₄O₁.₅ on 4H-SiC", "family": "amorphous insulators on GaN and silicon carbide", "design": {"channel": "4H-SiC", "host": "Lu", "guest": "Ga", "share": 0.4, "nitrogen": 0}, "what": "one periodic stack of amorphous Lu₀.₆Ga₀.₄O₁.₅ and 4H-SiC(0001), with two interfaces", "formula": "Ga16Lu24C120H24O72Si120", "method": "Quenched from the melt with the learned potential PET-MAD, and partly relaxed in r²SCAN with the channel's inner planes held. The barriers use this stack's line-up, HSE06 edges for the channel, and dielectric-dependent PBE0 edges for the vibrating glass. The channel is two mirrored halves, whose backs are capped with hydrogen and face each other across a gap.", "check_against_measurements": {"summary": "Barriers for holes were compared with 18 photoemission values from three groups, mostly of simple oxides on GaN. A change of insulator within one group's values was 0.63 eV off, against 1.03 eV for predicting no change, but among the metal oxides alone it was hardly better than predicting no change. Barriers for electrons failed the same check (1.6 eV off, no better than no change), and oxynitrides, the interface's own dipole and the other properties are unchecked.", "properties": {"barrier for holes": {"bar": "missed, with an error in a change of 0.63 eV, where 0.5 was allowed and predicting no change gives 1.03", "least_change_taken_as_resolved": "0.65 eV"}}, "failed": {"barrier for electrons": "an error in a change of 1.63 eV, against a bar of 0.50 and 1.60 for predicting no change"}}, "known_limit": "Against 12 measured cases on GaN and SiC, ten of this method's conduction edges were within about 0.8 eV, as often high as low. MgO's was about 3 eV too low, and that of an oxide of Al and Ti 1.5 eV too high. So a change in the barrier for electrons between insulators was no better than predicting none.", "caveats": ["By our own rule, a cell is partly crystallised if its cations' strongest Bragg peak is over half a perfect crystal's. Glassy ones have 0.15 to 0.4 of it, and some lie between.", "The hybrid's gaps of these glasses can miss those of real films by about 2 eV either way. Silica's is 9.9 eV against a measured 8.9 (Afanas'ev and Stesmans, 2000), and MgO's barriers on GaN are 2.3 eV for holes and 0.1 for electrons, against a measured 1.2 and 2.8 (Supardan and colleagues, 2019)."], "quench_ps": 13.8, "partly_crystallised": false, "strongest_bragg_peak_of_the_cations": 0.233, "barriers_ev": {"electrons": -0.231, "holes": 2.442}, "r2scan_gap_at_one_k_point_ev": 2.446, "largest_force_left_ev_angstrom": 0.154, "structure_from_learned_potential": {"lattice_angstrom": [[9.228, 5.328, 0.0], [-9.228, 5.328, 0.0], [0.0, 0.0, 44.131]], "sites_fractional": [["Si", 0.9996, 0.5062, 0.6215], ["Si", 0.1674, 0.8438, 0.6194], ["Si", 0.9956, 1.0, 0.6203], ["Si", 0.1675, 0.3378, 0.6209], ["Si", 0.3304, 0.6726, 0.6215], ["Si", 0.3331, 0.1712, 0.6225], ["Si", 0.4961, 0.5018, 0.6222], ["Si", 0.6614, 0.8362, 0.6209], ["Si", 0.4993, 0.0052, 0.6209], ["Si", 0.6658, 0.3391, 0.6219], ["Si", 0.8274, 0.668, 0.6218], ["Si", 0.8371, 0.1723, 0.621], ["C", 0.165, 0.6718, 0.6069], ["C", 0.3358, 0.0079, 0.6061], ["C", 0.1648, 0.1684, 0.6074], ["C", 0.3325, 0.5048, 0.6077], ["C", 0.4971, 0.8372, 0.6066], ["C", 0.4993, 0.3376, 0.6073], ["C", 0.6622, 0.6687, 0.6073], ["C", 0.8302, 0.0025, 0.6067], ["C", 0.6686, 0.1723, 0.608], ["C", 0.8321, 0.5038, 0.6073], ["C", 0.9945, 0.8339, 0.6067], ["C", 0.0017, 0.3394, 0.6069], ["Si", 0.1664, 0.6673, 0.5641], ["Si", 0.3342, 0.0018, 0.5638], ["Si", 0.1665, 0.1668, 0.5643], ["Si", 0.3334, 0.5008, 0.5643], ["Si", 0.4993, 0.8338, 0.5639], ["Si", 0.4999, 0.334, 0.5644], ["Si", 0.6657, 0.6666, 0.5643], ["Si", 0.8326, 0.0004, 0.5639], ["Si", 0.667, 0.1678, 0.5644], ["Si", 0.833, 0.5007, 0.5642], ["Si", 0.9985, 0.833, 0.5639], ["Si", 0.0004, 0.3345, 0.564], ["C", 0.1667, 0.5, 0.5498], ["C", 0.3333, 0.8333, 0.5498], ["C", 0.1667, 1.0, 0.5498], ["C", 0.3333, 0.3333, 0.5498], ["C", 0.5, 0.6667, 0.5498], ["C", 0.5, 0.1667, 0.5498], ["C", 0.6667, 0.5, 0.5498], ["C", 0.8333, 0.8333, 0.5498], ["C", 0.6667, 1.0, 0.5498], ["C", 0.8333, 0.3333, 0.5498], ["C", 0.0, 0.6667, 0.5498], ["C", 0.0, 0.1667, 0.5498], ["Si", 0.1667, 0.5, 0.5069], ["Si", 0.3333, 0.8333, 0.5069], ["Si", 0.1667, 1.0, 0.5069], ["Si", 0.3333, 0.3333, 0.5069], ["Si", 0.5, 0.6667, 0.5069], ["Si", 0.5, 0.1667, 0.5069], ["Si", 0.6667, 0.5, 0.5069], ["Si", 0.8333, 0.8333, 0.5069], ["Si", 0.6667, 1.0, 0.5069], ["Si", 0.8333, 0.3333, 0.5069], ["Si", 0.0, 0.6667, 0.5069], ["Si", 0.0, 0.1667, 0.5069], ["C", 0.1667, 0.6667, 0.4926], ["C", 0.3333, 0.0, 0.4926], ["C", 0.1667, 0.1667, 0.4926], ["C", 0.3333, 0.5, 0.4926], ["C", 0.5, 0.8333, 0.4926], ["C", 0.5, 0.3333, 0.4926], ["C", 0.6667, 0.6667, 0.4926], ["C", 0.8333, 0.0, 0.4926], ["C", 0.6667, 0.1667, 0.4926], ["C", 0.8333, 0.5, 0.4926], ["C", 0.0, 0.8333, 0.4926], ["C", 0.0, 0.3333, 0.4926], ["Si", 0.1667, 0.6667, 0.4498], ["Si", 0.3333, 0.0, 0.4498], ["Si", 0.1667, 0.1667, 0.4498], ["Si", 0.3333, 0.5, 0.4498], ["Si", 0.5, 0.8333, 0.4498], ["Si", 0.5, 0.3333, 0.4498], ["Si", 0.6667, 0.6667, 0.4498], ["Si", 0.8333, 0.0, 0.4498], ["Si", 0.6667, 0.1667, 0.4498], ["Si", 0.8333, 0.5, 0.4498], ["Si", 0.0, 0.8333, 0.4498], ["Si", 0.0, 0.3333, 0.4498], ["C", 1.0, 0.5, 0.4357], ["C", 0.1667, 0.8333, 0.4357], ["C", 0.0, 0.0, 0.4357], ["C", 0.1667, 0.3333, 0.4357], ["C", 0.3333, 0.6667, 0.4357], ["C", 0.3333, 0.1667, 0.4357], ["C", 0.5, 0.5, 0.4357], ["C", 0.6667, 0.8333, 0.4357], ["C", 0.5, 1.0, 0.4357], ["C", 0.6667, 0.3333, 0.4357], ["C", 0.8333, 0.6667, 0.4357], ["C", 0.8333, 0.1667, 0.4357], ["Si", 1.0, 0.5, 0.3928], ["Si", 0.1667, 0.8333, 0.3928], ["Si", 0.0, 0.0, 0.3928], ["Si", 0.1667, 0.3333, 0.3928], ["Si", 0.3333, 0.6667, 0.3928], ["Si", 0.3333, 0.1667, 0.3928], ["Si", 0.5, 0.5, 0.3928], ["Si", 0.6667, 0.8333, 0.3928], ["Si", 0.5, 1.0, 0.3928], ["Si", 0.6667, 0.3333, 0.3928], ["Si", 0.8333, 0.6667, 0.3928], ["Si", 0.8333, 0.1667, 0.3928], ["C", 0.1667, 0.6667, 0.3785], ["C", 0.3333, 0.0, 0.3785], ["C", 0.1667, 0.1667, 0.3785], ["C", 0.3333, 0.5, 0.3785], ["C", 0.5, 0.8333, 0.3785], ["C", 0.5, 0.3333, 0.3785], ["C", 0.6667, 0.6667, 0.3785], ["C", 0.8333, 0.0, 0.3785], ["C", 0.6667, 0.1667, 0.3785], ["C", 0.8333, 0.5, 0.3785], ["C", 0.0, 0.8333, 0.3785], ["C", 0.0, 0.3333, 0.3785], ["H", 0.1667, 0.6667, 0.3542], ["H", 0.3333, 0.0, 0.3542], ["H", 0.1667, 0.1667, 0.3542], ["H", 0.3333, 0.5, 0.3542], ["H", 0.5, 0.8333, 0.3542], ["H", 0.5, 0.3333, 0.3542], ["H", 0.6667, 0.6667, 0.3542], ["H", 0.8333, 0.0, 0.3542], ["H", 0.6667, 0.1667, 0.3542], ["H", 0.8333, 0.5, 0.3542], ["H", 0.0, 0.8333, 0.3542], ["H", 0.0, 0.3333, 0.3542], ["Si", 0.9968, 0.4993, 0.9989], ["Si", 0.1667, 0.8345, 0.9996], ["Si", 0.0009, 0.0032, 0.0004], ["Si", 0.1654, 0.3329, 0.9994], ["Si", 0.3332, 0.6663, 0.9997], ["Si", 0.3331, 0.1676, 0.0005], ["Si", 0.4965, 0.4992, 0.0007], ["Si", 0.6668, 0.8348, 0.9982], ["Si", 0.4953, 0.9977, 0.0017], ["Si", 0.6634, 0.3353, 0.0014], ["Si", 0.8242, 0.6619, 0.0005], ["Si", 0.8316, 0.1655, 0.9995], ["C", 0.1661, 0.6669, 0.0134], ["C", 0.3306, 0.9992, 0.015], ["C", 0.1664, 0.1681, 0.0147], ["C", 0.3313, 0.4999, 0.0142], ["C", 0.4995, 0.8327, 0.0139], ["C", 0.4989, 0.3352, 0.015], ["C", 0.6622, 0.6671, 0.0142], ["C", 0.8321, 0.0002, 0.014], ["C", 0.6647, 0.1672, 0.014], ["C", 0.8307, 0.4995, 0.0148], ["C", 0.9965, 0.8311, 0.013], ["C", 0.9979, 0.3323, 0.0133], ["Si", 0.1667, 0.6668, 0.0566], ["Si", 0.3325, 0.9995, 0.0574], ["Si", 0.1665, 0.1671, 0.0571], ["Si", 0.3329, 0.5, 0.0571], ["Si", 0.5, 0.8329, 0.0569], ["Si", 0.4999, 0.3339, 0.0575], ["Si", 0.6658, 0.667, 0.057], ["Si", 0.8331, 0.0001, 0.0568], ["Si", 0.6667, 0.167, 0.0572], ["Si", 0.833, 0.5, 0.0573], ["Si", 0.9994, 0.8328, 0.0566], ["Si", 0.9996, 0.333, 0.0565], ["C", 0.1667, 0.5, 0.0712], ["C", 0.3333, 0.8333, 0.0712], ["C", 0.1667, 1.0, 0.0712], ["C", 0.3333, 0.3333, 0.0712], ["C", 0.5, 0.6667, 0.0712], ["C", 0.5, 0.1667, 0.0712], ["C", 0.6667, 0.5, 0.0712], ["C", 0.8333, 0.8333, 0.0712], ["C", 0.6667, 1.0, 0.0712], ["C", 0.8333, 0.3333, 0.0712], ["C", 0.0, 0.6667, 0.0712], ["C", 0.0, 0.1667, 0.0712], ["Si", 0.1667, 0.5, 0.1141], ["Si", 0.3333, 0.8333, 0.1141], ["Si", 0.1667, 1.0, 0.1141], ["Si", 0.3333, 0.3333, 0.1141], ["Si", 0.5, 0.6667, 0.1141], ["Si", 0.5, 0.1667, 0.1141], ["Si", 0.6667, 0.5, 0.1141], ["Si", 0.8333, 0.8333, 0.1141], ["Si", 0.6667, 1.0, 0.1141], ["Si", 0.8333, 0.3333, 0.1141], ["Si", 0.0, 0.6667, 0.1141], ["Si", 0.0, 0.1667, 0.1141], ["C", 0.1667, 0.6667, 0.1284], ["C", 0.3333, 0.0, 0.1284], ["C", 0.1667, 0.1667, 0.1284], ["C", 0.3333, 0.5, 0.1284], ["C", 0.5, 0.8333, 0.1284], ["C", 0.5, 0.3333, 0.1284], ["C", 0.6667, 0.6667, 0.1284], ["C", 0.8333, 0.0, 0.1284], ["C", 0.6667, 0.1667, 0.1284], ["C", 0.8333, 0.5, 0.1284], ["C", 0.0, 0.8333, 0.1284], ["C", 0.0, 0.3333, 0.1284], ["Si", 0.1667, 0.6667, 0.1712], ["Si", 0.3333, 0.0, 0.1712], ["Si", 0.1667, 0.1667, 0.1712], ["Si", 0.3333, 0.5, 0.1712], ["Si", 0.5, 0.8333, 0.1712], ["Si", 0.5, 0.3333, 0.1712], ["Si", 0.6667, 0.6667, 0.1712], ["Si", 0.8333, 0.0, 0.1712], ["Si", 0.6667, 0.1667, 0.1712], ["Si", 0.8333, 0.5, 0.1712], ["Si", 0.0, 0.8333, 0.1712], ["Si", 0.0, 0.3333, 0.1712], ["C", 1.0, 0.5, 0.1853], ["C", 0.1667, 0.8333, 0.1853], ["C", 0.0, 0.0, 0.1853], ["C", 0.1667, 0.3333, 0.1853], ["C", 0.3333, 0.6667, 0.1853], ["C", 0.3333, 0.1667, 0.1853], ["C", 0.5, 0.5, 0.1853], ["C", 0.6667, 0.8333, 0.1853], ["C", 0.5, 1.0, 0.1853], ["C", 0.6667, 0.3333, 0.1853], ["C", 0.8333, 0.6667, 0.1853], ["C", 0.8333, 0.1667, 0.1853], ["Si", 1.0, 0.5, 0.2282], ["Si", 0.1667, 0.8333, 0.2282], ["Si", 0.0, 0.0, 0.2282], ["Si", 0.1667, 0.3333, 0.2282], ["Si", 0.3333, 0.6667, 0.2282], ["Si", 0.3333, 0.1667, 0.2282], ["Si", 0.5, 0.5, 0.2282], ["Si", 0.6667, 0.8333, 0.2282], ["Si", 0.5, 1.0, 0.2282], ["Si", 0.6667, 0.3333, 0.2282], ["Si", 0.8333, 0.6667, 0.2282], ["Si", 0.8333, 0.1667, 0.2282], ["C", 0.1667, 0.6667, 0.2425], ["C", 0.3333, 0.0, 0.2425], ["C", 0.1667, 0.1667, 0.2425], ["C", 0.3333, 0.5, 0.2425], ["C", 0.5, 0.8333, 0.2425], ["C", 0.5, 0.3333, 0.2425], ["C", 0.6667, 0.6667, 0.2425], ["C", 0.8333, 0.0, 0.2425], ["C", 0.6667, 0.1667, 0.2425], ["C", 0.8333, 0.5, 0.2425], ["C", 0.0, 0.8333, 0.2425], ["C", 0.0, 0.3333, 0.2425], ["H", 0.1667, 0.6667, 0.2668], ["H", 0.3333, 0.0, 0.2668], ["H", 0.1667, 0.1667, 0.2668], ["H", 0.3333, 0.5, 0.2668], ["H", 0.5, 0.8333, 0.2668], ["H", 0.5, 0.3333, 0.2668], ["H", 0.6667, 0.6667, 0.2668], ["H", 0.8333, 0.0, 0.2668], ["H", 0.6667, 0.1667, 0.2668], ["H", 0.8333, 0.5, 0.2668], ["H", 0.0, 0.8333, 0.2668], ["H", 0.0, 0.3333, 0.2668], ["O", 0.1763, 0.3428, 0.9624], ["O", 0.9797, 0.8541, 0.9135], ["O", 0.421, 0.2101, 0.8533], ["Lu", 0.5421, 0.6873, 0.8808], ["O", 0.2046, 0.3115, 0.8469], ["O", 0.0891, 0.6549, 0.7397], ["O", 0.6533, 0.3309, 0.9629], ["Lu", 0.8134, 0.8389, 0.691], ["O", 0.6678, 0.6368, 0.7151], ["O", 0.4348, 0.8187, 0.8828], ["O", 0.3277, 0.0009, 0.9037], ["O", 0.5276, 0.5622, 0.8408], ["Lu", 0.3458, 0.8378, 0.9294], ["O", 0.7945, 0.6038, 0.8433], ["O", 0.1734, 0.8418, 0.962], ["O", 0.862, 0.1864, 0.6583], ["O", 0.9987, 0.5132, 0.659], ["O", 0.3285, 0.6847, 0.6588], ["O", 0.4898, 0.4931, 0.6602], ["Lu", 0.9604, 0.7974, 0.865], ["O", 0.0089, 0.0146, 0.9636], ["Lu", 0.2135, 0.6497, 0.8692], ["Ga", 0.9078, 0.657, 0.7348], ["O", 0.6486, 0.8357, 0.6582], ["O", 0.3114, 0.4924, 0.7193], ["Lu", 0.7377, 0.2471, 0.8083], ["Ga", 0.6508, 0.4965, 0.6831], ["O", 0.0467, 0.4256, 0.8663], ["O", 0.2208, 0.2245, 0.9041], ["Ga", 0.8672, 0.0415, 0.8616], ["Ga", 0.1686, 0.5153, 0.7435], ["O", 0.7631, 0.9118, 0.8289], ["Lu", 0.6197, 0.4341, 0.8654], ["O", 0.4917, 0.494, 0.9625], ["Ga", 0.0178, 0.1646, 0.6778], ["O", 0.9871, 0.5041, 0.9629], ["Lu", 0.8423, 0.3367, 0.6901], ["O", 0.3598, 0.0426, 0.7443], ["Ga", 0.6501, 0.163, 0.9482], ["O", 0.2415, 0.8458, 0.7886], ["O", 0.7924, 0.484, 0.7139], ["Lu", 0.0215, 0.6807, 0.8029], ["Lu", 0.5058, 0.6605, 0.7401], ["O", 0.4954, 0.9991, 0.9642], ["Lu", 0.3472, 0.4222, 0.8077], ["O", 0.2998, 0.516, 0.9026], ["Lu", 0.1155, 0.7124, 0.6857], ["O", 0.1136, 0.7482, 0.8478], ["O", 0.3396, 0.1808, 0.6592], ["Lu", 0.0419, 0.0608, 0.8105], ["O", 0.5915, 0.8627, 0.7147], ["O", 0.8129, 0.1552, 0.9619], ["O", 0.3314, 0.6953, 0.7583], ["Ga", 0.3277, 0.3618, 0.6892], ["O", 0.1709, 0.3346, 0.6586], ["O", 0.9367, 0.1746, 0.8953], ["O", 0.0502, 0.0281, 0.8591], ["Lu", 0.4248, 0.106, 0.6955], ["Ga", 0.7533, 0.9776, 0.7899], ["Ga", 0.1413, 0.3335, 0.8869], ["O", 0.0049, 0.3638, 0.7243], ["O", 0.7165, 0.1031, 0.7688], ["Ga", 0.2461, 0.1741, 0.8658], ["O", 0.3302, 0.8512, 0.7041], ["O", 0.7509, 0.8776, 0.8872], ["O", 0.5203, 0.5202, 0.7754], ["O", 0.6454, 0.1721, 0.7111], ["Lu", 0.4945, 0.0581, 0.87], ["O", 0.3394, 0.1679, 0.9646], ["Lu", 0.7142, 0.6866, 0.807], ["O", 0.5011, 0.005, 0.6584], ["Ga", 0.2755, 0.8388, 0.7451], ["O", 0.875, 0.0678, 0.7112], ["O", 0.9401, 0.4488, 0.806], ["O", 0.9785, 0.9952, 0.6577], ["Lu", 0.8437, 0.3265, 0.8915], ["Ga", 0.7018, 0.0535, 0.7276], ["Lu", 0.0543, 0.2066, 0.7437], ["O", 0.5778, 0.5337, 0.9044], ["O", 0.1505, 0.6786, 0.9109], ["Ga", 0.3272, 0.4944, 0.9434], ["O", 0.649, 0.1387, 0.9081], ["Ga", 0.482, 0.8403, 0.6787], ["O", 0.5866, 0.2886, 0.7871], ["Lu", 0.4032, 0.7897, 0.8029], ["O", 0.807, 0.6623, 0.6593], ["O", 0.5078, 0.0131, 0.8208], ["Lu", 0.9797, 0.6638, 0.9349], ["Lu", 0.3842, 0.0932, 0.7908], ["O", 0.3427, 0.6638, 0.962], ["O", 0.8205, 0.6148, 0.7719], ["O", 0.4838, 0.3419, 0.7086], ["Lu", 0.8437, 0.9695, 0.9311], ["O", 0.6715, 0.3503, 0.6595], ["O", 0.7895, 0.481, 0.9093], ["Lu", 0.6179, 0.4213, 0.7494], ["O", 0.9235, 0.0199, 0.7706], ["O", 0.2532, 0.19, 0.7946], ["Ga", 0.6517, 0.4936, 0.9388], ["O", 0.6766, 0.8409, 0.9614], ["O", 0.1658, 0.1951, 0.7062], ["Ga", 0.0661, 0.3939, 0.8214], ["O", 0.9902, 0.807, 0.7092], ["O", 0.1504, 0.3848, 0.7797], ["O", 0.5968, 0.7951, 0.7828], ["O", 0.7002, 0.2784, 0.8556], ["O", 0.1715, 0.8687, 0.6552], ["O", 0.2688, 0.5839, 0.8243], ["Lu", 0.1891, 0.0436, 0.932], ["O", 0.799, 0.6411, 0.9634], ["O", 0.9185, 0.1854, 0.8262], ["O", 0.9595, 0.8366, 0.813]]}, "structure_after_r2scan": {"lattice_angstrom": [[9.228, 5.328, 0.0], [-9.228, 5.328, 0.0], [0.0, 0.0, 44.131]], "sites_fractional": [["Si", 0.0019, 0.5035, 0.6213], ["Si", 0.1696, 0.8407, 0.6196], ["Si", 0.9987, 0.9981, 0.6199], ["Si", 0.1698, 0.3355, 0.6208], ["Si", 0.333, 0.6701, 0.6215], ["Si", 0.3361, 0.1692, 0.6225], ["Si", 0.4998, 0.4997, 0.6221], ["Si", 0.6646, 0.8337, 0.6206], ["Si", 0.5022, 0.0022, 0.621], ["Si", 0.6691, 0.3363, 0.6217], ["Si", 0.8305, 0.6659, 0.6213], ["Si", 0.8399, 0.1694, 0.6207], ["C", 0.1673, 0.6696, 0.6069], ["C", 0.338, 0.0054, 0.6065], ["C", 0.1675, 0.1668, 0.6072], ["C", 0.3351, 0.5029, 0.6078], ["C", 0.4997, 0.8349, 0.6066], ["C", 0.502, 0.3354, 0.6073], ["C", 0.6649, 0.6668, 0.6071], ["C", 0.8328, 0.0002, 0.6065], ["C", 0.6707, 0.1695, 0.608], ["C", 0.8345, 0.5016, 0.6071], ["C", 0.9977, 0.8323, 0.6065], ["C", 0.0039, 0.3373, 0.6068], ["Si", 0.1667, 0.6668, 0.5641], ["Si", 0.3345, 0.0014, 0.564], ["Si", 0.1671, 0.1665, 0.5642], ["Si", 0.3339, 0.5005, 0.5644], ["Si", 0.4996, 0.8334, 0.564], ["Si", 0.5004, 0.3336, 0.5644], ["Si", 0.666, 0.6662, 0.5642], ["Si", 0.8329, 0.9999, 0.5638], ["Si", 0.6673, 0.1672, 0.5644], ["Si", 0.8334, 0.5003, 0.5642], ["Si", 0.999, 0.8327, 0.5638], ["Si", 0.0008, 0.3342, 0.564], ["C", 0.1667, 0.5, 0.5498], ["C", 0.3333, 0.8333, 0.5498], ["C", 0.1667, 1.0, 0.5498], ["C", 0.3333, 0.3333, 0.5498], ["C", 0.5, 0.6667, 0.5498], ["C", 0.5, 0.1667, 0.5498], ["C", 0.6667, 0.5, 0.5498], ["C", 0.8333, 0.8333, 0.5498], ["C", 0.6667, 1.0, 0.5498], ["C", 0.8333, 0.3333, 0.5498], ["C", 0.0, 0.6667, 0.5498], ["C", 0.0, 0.1667, 0.5498], ["Si", 0.1667, 0.5, 0.5069], ["Si", 0.3333, 0.8333, 0.5069], ["Si", 0.1667, 1.0, 0.5069], ["Si", 0.3333, 0.3333, 0.5069], ["Si", 0.5, 0.6667, 0.5069], ["Si", 0.5, 0.1667, 0.5069], ["Si", 0.6667, 0.5, 0.5069], ["Si", 0.8333, 0.8333, 0.5069], ["Si", 0.6667, 1.0, 0.5069], ["Si", 0.8333, 0.3333, 0.5069], ["Si", 0.0, 0.6667, 0.5069], ["Si", 0.0, 0.1667, 0.5069], ["C", 0.1667, 0.6667, 0.4926], ["C", 0.3333, 0.0, 0.4926], ["C", 0.1667, 0.1667, 0.4926], ["C", 0.3333, 0.5, 0.4926], ["C", 0.5, 0.8333, 0.4926], ["C", 0.5, 0.3333, 0.4926], ["C", 0.6667, 0.6667, 0.4926], ["C", 0.8333, 0.0, 0.4926], ["C", 0.6667, 0.1667, 0.4926], ["C", 0.8333, 0.5, 0.4926], ["C", 0.0, 0.8333, 0.4926], ["C", 0.0, 0.3333, 0.4926], ["Si", 0.1667, 0.6667, 0.4498], ["Si", 0.3333, 0.0, 0.4498], ["Si", 0.1667, 0.1667, 0.4498], ["Si", 0.3333, 0.5, 0.4498], ["Si", 0.5, 0.8333, 0.4498], ["Si", 0.5, 0.3333, 0.4498], ["Si", 0.6667, 0.6667, 0.4498], ["Si", 0.8333, 0.0, 0.4498], ["Si", 0.6667, 0.1667, 0.4498], ["Si", 0.8333, 0.5, 0.4498], ["Si", 0.0, 0.8333, 0.4498], ["Si", 0.0, 0.3333, 0.4498], ["C", 1.0, 0.5, 0.4357], ["C", 0.1667, 0.8333, 0.4357], ["C", 0.0, 0.0, 0.4357], ["C", 0.1667, 0.3333, 0.4357], ["C", 0.3333, 0.6667, 0.4357], ["C", 0.3333, 0.1667, 0.4357], ["C", 0.5, 0.5, 0.4357], ["C", 0.6667, 0.8333, 0.4357], ["C", 0.5, 1.0, 0.4357], ["C", 0.6667, 0.3333, 0.4357], ["C", 0.8333, 0.6667, 0.4357], ["C", 0.8333, 0.1667, 0.4357], ["Si", 1.0, 0.5, 0.3928], ["Si", 0.1667, 0.8333, 0.3928], ["Si", 0.0, 0.0, 0.3928], ["Si", 0.1667, 0.3333, 0.3928], ["Si", 0.3333, 0.6667, 0.3928], ["Si", 0.3333, 0.1667, 0.3928], ["Si", 0.5, 0.5, 0.3928], ["Si", 0.6667, 0.8333, 0.3928], ["Si", 0.5, 1.0, 0.3928], ["Si", 0.6667, 0.3333, 0.3928], ["Si", 0.8333, 0.6667, 0.3928], ["Si", 0.8333, 0.1667, 0.3928], ["C", 0.1667, 0.6667, 0.3785], ["C", 0.3333, 0.0, 0.3785], ["C", 0.1667, 0.1667, 0.3785], ["C", 0.3333, 0.5, 0.3785], ["C", 0.5, 0.8333, 0.3785], ["C", 0.5, 0.3333, 0.3785], ["C", 0.6667, 0.6667, 0.3785], ["C", 0.8333, 0.0, 0.3785], ["C", 0.6667, 0.1667, 0.3785], ["C", 0.8333, 0.5, 0.3785], ["C", 0.0, 0.8333, 0.3785], ["C", 0.0, 0.3333, 0.3785], ["H", 0.1667, 0.6667, 0.3542], ["H", 0.3333, 0.0, 0.3542], ["H", 0.1667, 0.1667, 0.3542], ["H", 0.3333, 0.5, 0.3542], ["H", 0.5, 0.8333, 0.3542], ["H", 0.5, 0.3333, 0.3542], ["H", 0.6667, 0.6667, 0.3542], ["H", 0.8333, 0.0, 0.3542], ["H", 0.6667, 0.1667, 0.3542], ["H", 0.8333, 0.5, 0.3542], ["H", 0.0, 0.8333, 0.3542], ["H", 0.0, 0.3333, 0.3542], ["Si", 0.9975, 0.4957, 0.9992], ["Si", 0.1675, 0.831, 0.9993], ["Si", 0.0008, 0.9999, 0.999], ["Si", 0.1652, 0.33, 0.9992], ["Si", 0.333, 0.6628, 0.0001], ["Si", 0.3326, 0.1644, 0.9999], ["Si", 0.4978, 0.4968, 0.0008], ["Si", 0.6654, 0.8322, 0.9981], ["Si", 0.4951, 0.995, 0.0017], ["Si", 0.6637, 0.3323, 0.0016], ["Si", 0.8258, 0.66, 0.0], ["Si", 0.8329, 0.1643, 0.0002], ["C", 0.1663, 0.664, 0.0135], ["C", 0.3307, 0.9969, 0.0148], ["C", 0.1656, 0.1647, 0.0141], ["C", 0.3318, 0.4969, 0.0142], ["C", 0.4988, 0.8303, 0.014], ["C", 0.4986, 0.3321, 0.0148], ["C", 0.6634, 0.6654, 0.0139], ["C", 0.8328, 0.9978, 0.0136], ["C", 0.6648, 0.1646, 0.014], ["C", 0.8313, 0.4973, 0.0146], ["C", 0.9975, 0.8293, 0.0124], ["C", 0.9988, 0.3302, 0.0137], ["Si", 0.1667, 0.6663, 0.0566], ["Si", 0.3323, 0.999, 0.0572], ["Si", 0.1662, 0.1663, 0.0567], ["Si", 0.333, 0.4993, 0.057], ["Si", 0.4998, 0.8324, 0.0569], ["Si", 0.4996, 0.3333, 0.0573], ["Si", 0.666, 0.6667, 0.0568], ["Si", 0.8335, 0.9996, 0.0566], ["Si", 0.6665, 0.1665, 0.0572], ["Si", 0.833, 0.4996, 0.0571], ["Si", 0.9995, 0.8325, 0.0563], ["Si", 0.9999, 0.3325, 0.0567], ["C", 0.1667, 0.5, 0.0712], ["C", 0.3333, 0.8333, 0.0712], ["C", 0.1667, 1.0, 0.0712], ["C", 0.3333, 0.3333, 0.0712], ["C", 0.5, 0.6667, 0.0712], ["C", 0.5, 0.1667, 0.0712], ["C", 0.6667, 0.5, 0.0712], ["C", 0.8333, 0.8333, 0.0712], ["C", 0.6667, 1.0, 0.0712], ["C", 0.8333, 0.3333, 0.0712], ["C", 0.0, 0.6667, 0.0712], ["C", 0.0, 0.1667, 0.0712], ["Si", 0.1667, 0.5, 0.1141], ["Si", 0.3333, 0.8333, 0.1141], ["Si", 0.1667, 1.0, 0.1141], ["Si", 0.3333, 0.3333, 0.1141], ["Si", 0.5, 0.6667, 0.1141], ["Si", 0.5, 0.1667, 0.1141], ["Si", 0.6667, 0.5, 0.1141], ["Si", 0.8333, 0.8333, 0.1141], ["Si", 0.6667, 1.0, 0.1141], ["Si", 0.8333, 0.3333, 0.1141], ["Si", 0.0, 0.6667, 0.1141], ["Si", 0.0, 0.1667, 0.1141], ["C", 0.1667, 0.6667, 0.1284], ["C", 0.3333, 0.0, 0.1284], ["C", 0.1667, 0.1667, 0.1284], ["C", 0.3333, 0.5, 0.1284], ["C", 0.5, 0.8333, 0.1284], ["C", 0.5, 0.3333, 0.1284], ["C", 0.6667, 0.6667, 0.1284], ["C", 0.8333, 0.0, 0.1284], ["C", 0.6667, 0.1667, 0.1284], ["C", 0.8333, 0.5, 0.1284], ["C", 0.0, 0.8333, 0.1284], ["C", 0.0, 0.3333, 0.1284], ["Si", 0.1667, 0.6667, 0.1712], ["Si", 0.3333, 0.0, 0.1712], ["Si", 0.1667, 0.1667, 0.1712], ["Si", 0.3333, 0.5, 0.1712], ["Si", 0.5, 0.8333, 0.1712], ["Si", 0.5, 0.3333, 0.1712], ["Si", 0.6667, 0.6667, 0.1712], ["Si", 0.8333, 0.0, 0.1712], ["Si", 0.6667, 0.1667, 0.1712], ["Si", 0.8333, 0.5, 0.1712], ["Si", 0.0, 0.8333, 0.1712], ["Si", 0.0, 0.3333, 0.1712], ["C", 1.0, 0.5, 0.1853], ["C", 0.1667, 0.8333, 0.1853], ["C", 0.0, 0.0, 0.1853], ["C", 0.1667, 0.3333, 0.1853], ["C", 0.3333, 0.6667, 0.1853], ["C", 0.3333, 0.1667, 0.1853], ["C", 0.5, 0.5, 0.1853], ["C", 0.6667, 0.8333, 0.1853], ["C", 0.5, 1.0, 0.1853], ["C", 0.6667, 0.3333, 0.1853], ["C", 0.8333, 0.6667, 0.1853], ["C", 0.8333, 0.1667, 0.1853], ["Si", 1.0, 0.5, 0.2282], ["Si", 0.1667, 0.8333, 0.2282], ["Si", 0.0, 0.0, 0.2282], ["Si", 0.1667, 0.3333, 0.2282], ["Si", 0.3333, 0.6667, 0.2282], ["Si", 0.3333, 0.1667, 0.2282], ["Si", 0.5, 0.5, 0.2282], ["Si", 0.6667, 0.8333, 0.2282], ["Si", 0.5, 1.0, 0.2282], ["Si", 0.6667, 0.3333, 0.2282], ["Si", 0.8333, 0.6667, 0.2282], ["Si", 0.8333, 0.1667, 0.2282], ["C", 0.1667, 0.6667, 0.2425], ["C", 0.3333, 0.0, 0.2425], ["C", 0.1667, 0.1667, 0.2425], ["C", 0.3333, 0.5, 0.2425], ["C", 0.5, 0.8333, 0.2425], ["C", 0.5, 0.3333, 0.2425], ["C", 0.6667, 0.6667, 0.2425], ["C", 0.8333, 0.0, 0.2425], ["C", 0.6667, 0.1667, 0.2425], ["C", 0.8333, 0.5, 0.2425], ["C", 0.0, 0.8333, 0.2425], ["C", 0.0, 0.3333, 0.2425], ["H", 0.1667, 0.6667, 0.2668], ["H", 0.3333, 0.0, 0.2668], ["H", 0.1667, 0.1667, 0.2668], ["H", 0.3333, 0.5, 0.2668], ["H", 0.5, 0.8333, 0.2668], ["H", 0.5, 0.3333, 0.2668], ["H", 0.6667, 0.6667, 0.2668], ["H", 0.8333, 0.0, 0.2668], ["H", 0.6667, 0.1667, 0.2668], ["H", 0.8333, 0.5, 0.2668], ["H", 0.0, 0.8333, 0.2668], ["H", 0.0, 0.3333, 0.2668], ["O", 0.1747, 0.3391, 0.9622], ["O", 0.0017, 0.8356, 0.9099], ["O", 0.44, 0.1956, 0.8526], ["Lu", 0.5629, 0.6807, 0.8803], ["O", 0.2217, 0.3026, 0.8467], ["O", 0.1035, 0.6541, 0.7423], ["O", 0.6532, 0.3255, 0.9629], ["Lu", 0.8242, 0.8345, 0.6902], ["O", 0.6847, 0.6328, 0.7142], ["O", 0.4483, 0.8057, 0.8839], ["O", 0.3462, 0.9961, 0.9042], ["O", 0.5476, 0.5486, 0.8406], ["Lu", 0.351, 0.826, 0.9299], ["O", 0.814, 0.5903, 0.8445], ["O", 0.1758, 0.8325, 0.9615], ["O", 0.867, 0.1808, 0.6579], ["O", 0.0034, 0.5081, 0.6588], ["O", 0.3319, 0.6824, 0.6588], ["O", 0.4972, 0.4892, 0.6601], ["Lu", 0.9937, 0.7811, 0.8629], ["O", 0.0048, 0.0057, 0.9617], ["Lu", 0.2318, 0.6334, 0.8694], ["Ga", 0.9198, 0.6514, 0.7344], ["O", 0.6546, 0.8315, 0.658], ["O", 0.3274, 0.4857, 0.7182], ["Lu", 0.7601, 0.2315, 0.8101], ["Ga", 0.6606, 0.4919, 0.6828], ["O", 0.0619, 0.4103, 0.8662], ["O", 0.2403, 0.2123, 0.9027], ["Ga", 0.8893, 0.0255, 0.8614], ["Ga", 0.1881, 0.5058, 0.7435], ["O", 0.7898, 0.8904, 0.8284], ["Lu", 0.6404, 0.4222, 0.8667], ["O", 0.4947, 0.4908, 0.9625], ["Ga", 0.0254, 0.1608, 0.6774], ["O", 0.9904, 0.4953, 0.9631], ["Lu", 0.8535, 0.3301, 0.69], ["O", 0.3816, 0.0391, 0.7452], ["Ga", 0.651, 0.1592, 0.9483], ["O", 0.271, 0.8408, 0.7889], ["O", 0.8078, 0.48, 0.7127], ["Lu", 0.0484, 0.6622, 0.799], ["Lu", 0.5228, 0.6463, 0.7401], ["O", 0.4965, 0.9955, 0.964], ["Lu", 0.3675, 0.4085, 0.8075], ["O", 0.3114, 0.5046, 0.903], ["Lu", 0.1288, 0.7055, 0.6857], ["O", 0.1422, 0.7312, 0.8442], ["O", 0.345, 0.1791, 0.6594], ["Lu", 0.0596, 0.0354, 0.8083], ["O", 0.6009, 0.8527, 0.7149], ["O", 0.8168, 0.1565, 0.9624], ["O", 0.3487, 0.6849, 0.758], ["Ga", 0.3377, 0.3511, 0.6883], ["O", 0.1749, 0.3303, 0.6584], ["O", 0.9577, 0.1644, 0.8949], ["O", 0.071, 0.0124, 0.8571], ["Lu", 0.4352, 0.1003, 0.6954], ["Ga", 0.7709, 0.9593, 0.7901], ["Ga", 0.1598, 0.321, 0.8871], ["O", 0.0196, 0.3618, 0.7244], ["O", 0.7345, 0.0877, 0.7697], ["Ga", 0.2647, 0.1627, 0.8644], ["O", 0.343, 0.8477, 0.7044], ["O", 0.7608, 0.8782, 0.8884], ["O", 0.5379, 0.5016, 0.7744], ["O", 0.6569, 0.1676, 0.7124], ["Lu", 0.5141, 0.0445, 0.8713], ["O", 0.3369, 0.1613, 0.9639], ["Lu", 0.7345, 0.6671, 0.8071], ["O", 0.5072, 0.9998, 0.6585], ["Ga", 0.2963, 0.8343, 0.7457], ["O", 0.8828, 0.0638, 0.7107], ["O", 0.963, 0.4312, 0.8062], ["O", 0.9854, 0.9921, 0.6573], ["Lu", 0.8631, 0.315, 0.8931], ["Ga", 0.7085, 0.043, 0.7282], ["Lu", 0.061, 0.1959, 0.7435], ["O", 0.5916, 0.5255, 0.9042], ["O", 0.1561, 0.6676, 0.9095], ["Ga", 0.3302, 0.4886, 0.9443], ["O", 0.6712, 0.1178, 0.9096], ["Ga", 0.491, 0.8337, 0.6788], ["O", 0.6127, 0.2742, 0.7878], ["Lu", 0.425, 0.776, 0.8035], ["O", 0.8119, 0.6592, 0.6586], ["O", 0.5331, 0.9987, 0.8224], ["Lu", 0.9844, 0.6512, 0.9345], ["Lu", 0.4099, 0.0828, 0.7929], ["O", 0.3432, 0.6574, 0.9623], ["O", 0.8336, 0.5917, 0.7714], ["O", 0.497, 0.3356, 0.7083], ["Lu", 0.8358, 0.9854, 0.9325], ["O", 0.6781, 0.3439, 0.6594], ["O", 0.7947, 0.4615, 0.9095], ["Lu", 0.6346, 0.3989, 0.7493], ["O", 0.9377, 0.0014, 0.7691], ["O", 0.276, 0.1756, 0.7964], ["Ga", 0.6549, 0.4863, 0.9397], ["O", 0.6703, 0.8388, 0.9613], ["O", 0.173, 0.1881, 0.7058], ["Ga", 0.0866, 0.3737, 0.8223], ["O", 0.001, 0.8009, 0.7088], ["O", 0.1719, 0.3722, 0.7791], ["O", 0.6144, 0.7772, 0.783], ["O", 0.7189, 0.2626, 0.8572], ["O", 0.1748, 0.8603, 0.6556], ["O", 0.2926, 0.5707, 0.8243], ["Lu", 0.1905, 0.0271, 0.9313], ["O", 0.804, 0.6377, 0.9627], ["O", 0.9368, 0.1643, 0.8256], ["O", 0.982, 0.8133, 0.8103]]}, "definitions": "The barrier for holes is the channel's valence edge less the insulator's, and that for electrons is the insulator's conduction edge less the channel's. By our own rule, the glass's valence edge passes over one filled level for every 20 anions, which in oxides usually puts it 0.2 to 0.7 eV under the highest, and with nitrogen can put it further. Its conduction edge passes over up to as many empty levels that are spread over fewer than ten atoms.", "run_times": ["r²SCAN and HSE06 on the channel's crystal (8 atoms): 8 s on 16 vCPUs (Intel Xeon).", "melt, quench and vibrations of the glass with PET-MAD, 6 runs (105 atoms): 1,722 to 3,261 s each on 4 vCPUs (AMD EPYC).", "r²SCAN relaxation of the glass in the DFT code, 6 runs (105 atoms): 235 to 914 s each on 16 vCPUs (Intel Xeon).", "levels of the glass in the DFT code, once with HSE06 and twice with dielectric-dependent PBE0, 6 runs (105 atoms): 415 to 1,125 s each on 16 vCPUs (AMD EPYC, Intel Xeon).", "melt and quench of the insulator on the channel with PET-MAD, 10 runs (280 atoms): 706 to 1,774 s each on 16 vCPUs (AMD EPYC, Intel Xeon).", "r²SCAN relaxation of the stack in the DFT code, 10 runs (376 atoms): 276 to 804 s each on 16 vCPUs (Intel Xeon)."]}